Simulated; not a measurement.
{"material": "amorphous Cu₇₁Zr₂₉", "nominal_atomic_percent": {"Cu": 71.0, "Zr": 29.0}, "how_its_cells_were_made": "The learned potential PET-MAD-S 1.6 cooled 6 melts of about 100 atoms (starting temperature 1700 to 2000 K) at 13 to 16 K/ps, with its pressure corrected to DFT's, to 45% of their starting temperature, and then to 300 K in a few ps. VASP, in r²SCAN at one k-point, without spin, then relaxed each glass's atoms and volume at 0 K. So fast a quench leaves more disorder than a real glass has, and the composition may really crystallise or unmix.", "cell": "Number 3 of 6. One cell's values scatter about the glass's.", "atoms_in_the_cell": {"Cu": 70, "Zr": 29}, "structure": {"method": "A learned potential's quench, relaxed in r²SCAN by VASP.", "cubic_cell_side_angstrom": 11.4, "positions_angstrom": {"Cu": [[2.59, 4.73, 8.63], [5.7, 6.41, 1.56], [7.5, 9.37, 10.58], [1.49, 6.13, 4.18], [7.12, 8.42, 1.55], [5.98, 1.69, 5.49], [10.7, 4.94, 10.46], [2.32, 7.44, 1.98], [3.21, 5.47, 0.6], [7.33, 3.13, 7.1], [6.74, 6.93, 3.81], [0.0, 2.45, 1.89], [7.22, 2.97, 9.57], [10.02, 9.99, 7.35], [8.63, 2.96, 4.97], [3.86, 2.99, 0.75], [5.69, 11.29, 3.88], [0.58, 8.3, 3.51], [3.27, 8.98, 6.73], [6.11, 3.92, 2.03], [9.36, 0.9, 1.34], [8.01, 6.01, 1.7], [1.04, 9.72, 10.73], [10.19, 1.39, 3.94], [2.21, 1.3, 1.59], [9.28, 9.8, 1.03], [10.29, 9.96, 4.84], [1.19, 5.22, 6.5], [2.98, 8.86, 9.37], [3.05, 11.1, 3.25], [0.06, 8.47, 1.14], [3.89, 2.82, 9.48], [6.81, 7.02, 10.83], [1.54, 1.62, 4.05], [9.13, 1.19, 8.2], [2.9, 8.1, 4.51], [8.79, 5.46, 3.95], [1.5, 10.24, 4.79], [7.32, 1.69, 3.23], [2.37, 9.77, 1.3], [2.49, 1.36, 8.07], [7.2, 9.38, 4.1], [4.09, 6.49, 9.48], [7.66, 0.56, 10.25], [0.42, 3.58, 8.53], [2.62, 3.95, 4.67], [11.35, 8.47, 8.94], [3.99, 10.7, 8.24], [1.39, 2.78, 6.43], [6.36, 6.19, 6.41], [0.3, 1.15, 9.08], [10.27, 2.85, 6.69], [2.01, 3.8, 2.33], [1.4, 10.38, 8.18], [7.33, 2.39, 0.58], [5.26, 4.66, 8.18], [0.34, 0.67, 0.1], [5.42, 10.6, 10.29], [9.28, 3.82, 8.55], [5.89, 10.39, 6.34], [8.3, 4.69, 11.1], [8.76, 5.1, 6.29], [5.37, 8.17, 5.47], [8.77, 10.91, 3.2], [5.36, 1.55, 11.0], [1.98, 7.12, 8.07], [10.6, 6.49, 5.11], [4.32, 11.3, 1.28], [8.76, 8.25, 8.76], [7.7, 10.44, 8.2]], "Zr": [[9.49, 7.32, 11.16], [3.49, 0.25, 5.81], [4.36, 2.19, 3.19], [8.99, 3.54, 2.25], [8.22, 0.23, 5.7], [0.57, 8.33, 6.26], [1.41, 6.88, 10.65], [5.52, 4.59, 10.87], [5.74, 8.51, 8.43], [7.58, 5.79, 8.64], [1.5, 3.39, 11.07], [11.29, 3.9, 4.4], [10.65, 6.09, 8.05], [6.36, 4.25, 4.67], [3.72, 6.2, 6.34], [9.98, 10.56, 9.96], [3.95, 5.61, 3.19], [8.32, 8.04, 6.18], [11.35, 5.68, 1.78], [9.36, 7.99, 3.08], [6.87, 11.08, 1.26], [0.08, 0.54, 6.33], [4.45, 8.3, 0.1], [5.91, 1.08, 8.23], [2.87, 0.29, 10.5], [4.78, 8.97, 2.96], [9.78, 2.39, 10.66], [4.01, 3.08, 6.64], [0.13, 10.94, 2.52]]}}, "density": {"method": "The volume that VASP's r²SCAN gave after the learned potential's quench.", "known_error": "Against 31 measured amorphous metals it was 3% high on average, and its root-mean-square error in a change was 9%.", "g_per_cm3": 7.95}, "resistivity": {"method": "Calculated by the Kubo–Greenwood formula, in r²SCAN without spin, by our plane-wave PAW DFT code, at 500 eV on a shifted 3×3×3 mesh. The formula's delta function is broadened to a half-width of 0.1 eV at 1/e of its height. The conductivity is averaged over the axes. The structure is VASP's relaxed one, with no thermal motion, so the temperature enters only by the Fermi function. Spin–orbit coupling, localisation beyond the cell, and a real sample's impurities, voids and surfaces are left out.", "known_error": "It narrowly missed our bar on 93 measured amorphous metals with under 40% of Mn, Fe and Co. It was about 10% low on average, and the root-mean-square error of the logarithm was 26% (32% among films), against 53% for one constant. By a split made afterwards, the 71 that are based on transition metals give 21% against 28%, with 83% of clearly different pairs in the right order, where our bar is 85%. All ten that measure over 300 µΩ cm came out at 0.4 to 0.7 of that. Only one of the 93 held nitrogen, and none was a boride or phosphide of an early transition metal.", "at_300_k_microohm_cm": 162.0, "at_other_broadenings_microohm_cm": {"0.05 eV": 164.0, "0.2 eV": 161.0, "0.4 eV": 168.0}, "notes_on_the_results": {"cautions": ["Among the checked alloys that were calculated at 100 to 200 µΩ cm, one constant did as well as this method (22%), so a small difference from another such alloy may not be real."]}}, "density_of_states": {"method": "Our sums over the same levels, in r²SCAN without spin, by our plane-wave PAW DFT code, each broadened by exp(−x²/s²) with s = 0.15 eV, and counting both spins.", "known_error": "It wasn't checked against measurements. A measured Sommerfeld coefficient is larger than the bare one, by the electrons' coupling to vibrations and spins.", "at_the_fermi_level_per_ev_and_atom": 0.63}, "run_times": ["r²SCAN ground state and Kubo–Greenwood sums in our DFT code (99 atoms): 263 s on 16 vCPUs (AMD EPYC)."]}